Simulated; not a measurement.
{"formula": "Li2Ag3PuO6", "space_group": "C2/m", "property": "phonon spectrum", "method": {"name": "harmonic phonons by finite displacements in r²SCAN", "program": "The DFT code for the forces and phonopy 4.13 for the interpolation, with our own scripts for the force constants and sums", "known_error": "In our tests of r²SCAN on magnetic insulators, mostly with a U, the highest optical frequency at Γ, without any longitudinal shift, was typically 1% from the measured one and at worst 35% (17 crystals), and the entropy, which lacks the spins' part, up to 22% too low (4)."}, "notes": ["The force constants are from frozen waves at 6 distinct wavevectors, on a superlattice that is at least 10 Å across.", "The LO–TO splitting is from Born charges and ε∞ found by perturbation theory with PBEsol+U, on the crystal as relaxed in PBEsol+U, with a U of 4 eV on Pu, so the longitudinal modes and the highest frequency are less sure than the rest.", "The optical frequencies at Γ are without the shift of the longitudinal modes.", "The sums over the modes are given whether or not the crystal survives to each temperature, and leave out anharmonicity, thermal expansion and the spins' part.", "An instability between the calculated wavevectors could be missed, as could a weak one to a uniform strain.", "The Debye temperature is that of a Debye spectrum with the same mean frequency, and can lie far from the usual one, which rests on the sound waves.", "The dispersion's lines are in the reciprocal axes of the conventional cell, and run from Γ up to the wave that doubles the primitive cell. A point with * is interpolated, which is least sure for the lowest branches, and can make a real mode imaginary. At ζ = 0 the longitudinal modes have their shift for that direction.", "Wavevectors q are in the reciprocal axes of the conventional cell. After ≡ comes the shortest equivalent one.", "The vibrations are calculated without spin–orbit coupling, which can shift them with such heavy atoms.", "We haven't tested the vibrations of any compound of Np, Pu, Am or Cm against measurement.", "The remaining notes are on the crystal's structure and ground state.", "A partly filled 5f shell has several states in r²SCAN, and a calculation can end in one that is up to 0.1 eV per atom above the lowest, with another gap and another ranking of the magnetic orders.", "r²SCAN puts the filled 5f levels of plutonium too high and the empty ones too low, so the real gap may be much wider than r²SCAN's, as it was by 1.5 to 2 eV in our tests of three dioxides.", "With spin–orbit coupling a gap in r²SCAN is usually too narrow, so it needn't be nearer the real one than the gap without.", "r²SCAN can choose the wrong magnetic order, or give one to a crystal that really has none."], "caution": "The crystal's structure or ground state is in some doubt; see the notes after the results.", "structure": {"cell": {"a": 5.341, "b": 9.221, "c": 6.505, "beta": 106.01}, "sites": [["Li", "4g", 0, 0.1668, 0], ["Ag", "2c", 0, 0, 0.5], ["Ag", "4h", 0, 0.3363, 0.5], ["Pu", "2b", 0, 0.5, 0], ["O", "4i", 0.1243, 0, 0.8287], ["O", "8j", 0.1011, 0.3399, 0.8287]], "relaxed_in": "r²SCAN", "starting_structure": "a calculated one from the Alexandria database"}, "values": {"has_imaginary_modes": false, "highest_frequency_cm-1": 684, "optical_frequencies_at_gamma_cm-1": [76, 78, 80, 83, 88, 91, 113, 136, 174, 219, 232, 256, 260, 269, 279, 283, 324, 326, 327, 351, 359, 404, 422, 426, 428, 429, 441, 463, 497, 551, 588, 619, 668], "highest_longitudinal_frequency_at_gamma_cm-1": 678, "frequencies_at_zone_boundary_cm-1": {"q = (0, 0, 1/2)": [21, 23, 51, 54, 81, 82, 89, 90, 118, 135, 139, 155, 219, 251, 257, 261, 262, 278, 279, 324, 324, 332, 348, 358, 381, 399, 425, 426, 432, 438, 490, 498, 552, 586, 681, 684], "q = (1, 0, 0) ≡ (0, 1, 0)": [42, 54, 62, 69, 76, 76, 89, 93, 97, 120, 137, 171, 192, 231, 257, 258, 262, 273, 289, 290, 345, 345, 361, 372, 374, 416, 422, 442, 470, 473, 473, 523, 582, 600, 603, 668], "q = (1/2, 1/2, 0)": [56, 58, 66, 70, 79, 80, 94, 96, 98, 115, 116, 180, 183, 233, 258, 262, 266, 281, 284, 287, 343, 351, 354, 367, 374, 408, 432, 450, 452, 479, 497, 524, 564, 591, 602, 675], "q = (1/2, 1/2, 1/2)": [60, 66, 71, 77, 81, 82, 94, 100, 114, 130, 140, 162, 177, 228, 259, 263, 266, 272, 291, 292, 338, 346, 351, 356, 377, 398, 412, 451, 469, 472, 492, 522, 579, 596, 603, 679], "q = (1, 0, 1/2) ≡ (0, 1, 1/2)": [62, 66, 67, 77, 77, 87, 96, 105, 116, 137, 146, 150, 171, 225, 258, 263, 271, 284, 284, 289, 339, 346, 348, 361, 368, 384, 433, 450, 462, 497, 501, 518, 560, 589, 602, 683]}, "dispersion_cm-1": {"(ζ, 0, 0)": {"ζ = 0": [0, 0, 0, 78, 78, 80, 83, 88, 91, 113, 137, 174, 219, 232, 256, 260, 269, 279, 284, 324, 326, 327, 359, 381, 404, 422, 426, 429, 441, 448, 463, 497, 551, 604, 637, 668], "ζ = 1/2*": [55, 60, 65, 70, 77, 86, 93, 96, 107, 108, 110, 180, 183, 241, 246, 267, 270, 271, 279, 299, 342, 354, 358, 369, 383, 393, 431, 441, 467, 475, 504, 513, 578, 584, 598, 675], "ζ = 1": [42, 54, 62, 69, 76, 76, 89, 93, 97, 120, 137, 171, 192, 231, 257, 258, 262, 273, 289, 290, 345, 345, 361, 372, 374, 416, 422, 442, 470, 473, 473, 523, 582, 600, 603, 668]}, "(0, ζ, 0)": {"ζ = 0": [0, 0, 0, 76, 80, 81, 83, 88, 91, 113, 136, 174, 219, 232, 256, 260, 269, 281, 283, 324, 326, 327, 351, 387, 421, 422, 426, 428, 429, 441, 463, 497, 587, 596, 619, 668], "ζ = 1/2*": [19, 35, 55, 73, 75, 84, 92, 93, 98, 101, 137, 182, 195, 240, 247, 262, 269, 271, 289, 304, 339, 339, 353, 374, 397, 418, 423, 437, 455, 460, 468, 506, 590, 600, 607, 668], "ζ = 1": [42, 54, 62, 69, 76, 76, 89, 93, 97, 120, 137, 171, 192, 231, 257, 258, 262, 273, 289, 290, 345, 345, 361, 372, 374, 416, 422, 442, 470, 473, 473, 523, 582, 600, 603, 668]}, "(0, 0, ζ)": {"ζ = 0": [0, 0, 0, 76, 78, 80, 83, 88, 91, 113, 136, 175, 219, 232, 256, 260, 270, 279, 283, 324, 326, 327, 351, 359, 404, 422, 426, 428, 429, 441, 463, 497, 551, 588, 668, 678], "ζ = 1/4*": [12, 13, 64, 67, 80, 83, 85, 89, 92, 124, 127, 170, 219, 248, 253, 260, 265, 280, 282, 320, 328, 329, 350, 359, 398, 408, 409, 429, 432, 467, 469, 480, 572, 574, 674, 681], "ζ = 1/2": [21, 23, 51, 54, 81, 82, 89, 90, 118, 135, 139, 155, 219, 251, 257, 261, 262, 278, 279, 324, 324, 332, 348, 358, 381, 399, 425, 426, 432, 438, 490, 498, 552, 586, 681, 684]}}, "density_of_states": {"bin_width_cm-1": 40, "percent_of_modes": [1, 12, 13, 4, 5, 2, 12, 6, 8, 7, 5, 8, 5, 0, 6, 2, 2, 1]}, "mean_frequency_cm-1": 295, "mean_frequency_by_element_cm-1": {"Li": 336, "Ag": 112, "Pu": 166, "O": 394}, "debye_temperature_of_the_mean_frequency_K": 566, "widest_gap_cm-1": 23, "branch_groups": [{"branches": 32, "range_cm-1": [0, 528], "kinetic_energy_percent": {"O": 45, "Ag": 28, "Li": 19}}, {"branches": 4, "range_cm-1": [551, 684], "kinetic_energy_percent": {"O": 92}}], "zero_point_energy_meV_per_atom": 54.8, "vibrational_free_energy_meV_per_atom": {"50 K": 54, "100 K": 51, "200 K": 38, "298 K": 17, "600 K": -88, "1000 K": -283}, "vibrational_entropy_J_per_K_mol_atoms": {"50 K": 3.0, "100 K": 8.1, "200 K": 17.4, "298 K": 24.9, "600 K": 40.5, "1000 K": 52.8}, "isochoric_heat_capacity_J_per_K_mol_atoms": {"50 K": 5.1, "100 K": 10.0, "200 K": 17.0, "298 K": 20.4, "600 K": 23.6, "1000 K": 24.4}, "isochoric_specific_heat_at_298_K_J_per_g_K": 0.362, "mean_on_site_force_constant_N_per_m": {"Li": 49, "Ag": 135, "Pu": 733, "O": 169}, "rms_displacement_along_one_axis_at_298_K_Å": {"Li": 0.133, "Ag": 0.115, "Pu": 0.084, "O": 0.107}, "rms_displacement_along_one_axis_at_0_K_Å": {"Li": 0.089, "Ag": 0.043, "Pu": 0.027, "O": 0.059}, "rms_displacement_by_axis_at_298_K_Å": {"Li": {"a": 0.12, "b": 0.119, "c": 0.153}, "Ag": {"a": 0.123, "b": 0.121, "c": 0.101}, "Pu": {"a": 0.082, "b": 0.081, "c": 0.087}, "O": {"a": 0.109, "b": 0.108, "c": 0.104}}}, "ground_state": {"method": "r²SCAN", "program": "dft", "energy_above_hull_meV_per_atom": 0, "magnetic_order": "ferromagnetic", "kind_of_order_is_decided_in_this_method": false}, "notes_on_the_results": {"notes": ["The zone's boundary is listed only where a wave doubles the cell. The softest mode there has 69% of its kinetic energy on Pu and 27% on O, and moves the atoms mostly along b.", "The forces are those of its calculated ferromagnetic order at 0 K.", "The remaining notes are on the crystal's structure and ground state.", "The ground state's moments on plutonium are the spins alone, without the orbital moments that spin–orbit coupling brings. The real moments on plutonium, and their order, may be quite different, or they may vanish.", "The magnetic order is undecided, since the lowest states are too close to rank with confidence.", "The gap depends on the order: in r²SCAN and on the same k-points, another state, with opposed spins and no net moment, has a gap that is 0.11 eV wider."]}, "run_times": {"this_property": ["r²SCAN single point, 100 runs (spin-polarised): from 15 s (12 atoms, 192 k-points) to 4.3 min (24 atoms, 96 k-points) on 16 vCPUs, summing to 3.0 h.", "PBEsol+U single point, 5 runs (12 atoms, spin-polarised): from 14 s (36 k-points, light settings) to 97 s (240 k-points) on 4 vCPUs (Intel Xeon), summing to 2.8 min.", "PBEsol+U single point (12 atoms, 288 k-points, spin-polarised): 8 s on 16 vCPUs (AMD EPYC).", "PBEsol+U search for the lowest filling of the orbitals, 2 runs (12 atoms, 18 k-points, spin-polarised, light settings): 9 to 91 s each on 4 vCPUs (Intel Xeon).", "PBEsol+U relaxation (12 atoms, 135 k-points, spin-polarised, 5 steps): 80 s on 16 vCPUs (Intel Xeon).", "PBEsol+U single point with band energies, 2 runs (12 atoms, 240 k-points, spin-polarised): 8 s (bands at 25 k-points) and 38 s (bands at 244 k-points) on 16 vCPUs.", "PBEsol+U DFPT permittivity and Born charges with their ground state (12 atoms, 240 k-points, 288-point k-mesh for the field's response in a reduced basis, 576-point k-mesh for the sum of the electric susceptibility, spin-polarised): 2.8 min on 16 vCPUs (AMD EPYC).", "phonopy, phonon spectrum and thermal properties from given force constants (12 atoms): 5 s on 4 vCPUs (AMD EPYC).", "phonopy, phonon density of states from given force constants (12 atoms): 3 s on 4 vCPUs (AMD EPYC).", "phonopy, phonon dispersion from given force constants (12 atoms): 2 s on 4 vCPUs (AMD EPYC).", "Together these used 50 vCPU-hours."]}}